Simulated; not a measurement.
{"formula": "Ba3Rh2HfO9", "space_group": "P-3m1", "property": "electric field gradients and quadrupole couplings", "method": {"name": "r²SCAN", "program": "dft", "known_error": "In our tests on 74 crystals, none a known magnet or with a U, 83 quadrupole couplings lay typically 10% from the measured ones, but small ones can be far off, and in four salts with nearly degenerate d orbitals Fe's Mössbauer splittings were mostly 1.6 to 3 times too large."}, "notes": ["The gradients are for atoms at rest. Vzz is the tensor's principal value of largest size. A coupling is the size of eQVzz/h, for the isotope's tabulated quadrupole moment Q (Stone, IAEA, INDC(NDS)-0833, 2021). A site's number counts its element's sites in the structure's order.", "Spin–orbit coupling is left out, which can move the gradients at and beside Hf. In our tests it moved some heavy elements' by next to nothing, and Bi's in Bi₂Se₃ by over half.", "The gradients are those of the magnetic state, whose order, uneven filling of the orbitals or slight distortion can give a site a gradient or an asymmetry that the structure's symmetry forbids. Where it makes a site's atoms differ, the largest is given. An NQR line leaves out the hyperfine field of that order, which would split it.", "The remaining notes are on the crystal's structure and ground state.", "Without a U, r²SCAN can turn an insulating oxide or halide with moments into a metal.", "The magnetic orders were compared without spin–orbit coupling, which is strong on Rh, and can change which is lowest.", "r²SCAN can give a metal moments that are too large, or that the real one lacks, and can choose the wrong order."], "caution": "Some of these results are doubtful; see the notes after them.", "values": {"sites": {"Ba1": {"Vzz_1e21_V_per_m2": 0.62, "asymmetry": 0.0, "isotope": "137Ba", "quadrupole_coupling_size_MHz": 3.51, "highest_NQR_line_MHz": 1.76}, "Ba2": {"Vzz_1e21_V_per_m2": 0.14, "asymmetry": 0.0, "isotope": "137Ba", "quadrupole_coupling_size_MHz": 0.813, "highest_NQR_line_MHz": 0.406}, "Rh": {"Vzz_1e21_V_per_m2": 1.07, "asymmetry": 0.0}, "Hf": {"Vzz_1e21_V_per_m2": 0.2, "asymmetry": 0.0, "isotope": "177Hf", "quadrupole_coupling_size_MHz": 16.7, "highest_NQR_line_MHz": 3.57}, "O1": {"Vzz_1e21_V_per_m2": 13.5, "asymmetry": 0.03, "Vzz_axis": "towards a neighbouring Rh", "isotope": "17O", "quadrupole_coupling_size_MHz": 8.35, "highest_NQR_line_MHz": 2.5}, "O2": {"Vzz_1e21_V_per_m2": 9.63, "asymmetry": 0.02, "Vzz_axis": "along its bonds to Hf and Rh", "isotope": "17O", "quadrupole_coupling_size_MHz": 5.96, "highest_NQR_line_MHz": 1.79}}}, "structure": {"cell": {"a": 5.732, "c": 7.038}, "sites": [["Ba", "1a", 0, 0, 0], ["Ba", "2d", "1/3", "2/3", 0.3226], ["Rh", "2d", "1/3", "2/3", 0.835], ["Hf", "1b", 0, 0, 0.5], ["O", "3e", 0.5, 0, 0], ["O", "6i", 0.17, 0.83, 0.6697]], "relaxed_in": "r²SCAN", "starting_structure": "a calculated one from the Alexandria database"}, "ground_state": {"method": "r²SCAN", "program": "dft", "energy_above_hull_meV_per_atom": 39, "magnetic_order": "ferromagnetic"}, "notes_on_the_results": {"notes": ["By Löwdin's projections, O1's p orbital along the axis of Vzz holds 1.44 electrons, and the two across it 1.73 each on average; O2's p orbital along the axis of Vzz holds 1.49 electrons, and the two across it 1.72 each on average. These counts move charge from anions to cations, so they compare only between sites with like neighbours, and to about 0.03 electron. In our tests such counts followed large changes of a gradient, but not always those of about 10%.", "At Ba1, Ba2, Rh and Hf, a coarser mesh of k-points may change the gradient by up to a quarter, or by 0.04 × 10²¹ V/m² where it is small.", "The remaining notes are on the crystal's structure and ground state.", "The Rh ions lie on a symmetry axis and, by a rough count from the net moment, may have their d level partly filled. Uniform strains that split it led to no clearly lower state, but no run started from a Jahn–Teller distortion that alternates from ion to ion. So r²SCAN could have missed a gap that needs such a distortion, or an order of the orbitals or charges.", "The ground state's Fermi level lies about 0.3 eV below a gap of about 0.4 eV, with 2 holes between them for every 15 atoms."]}, "run_times": {"this_property": ["r²SCAN single point with electric field gradients, 2 runs (15 atoms, spin-polarised): 38 s (525 k-points) and 49 s (972 k-points) on 16 vCPUs (AMD EPYC).", "r²SCAN single point (15 atoms, 576 k-points, spin-polarised): 37 s on 16 vCPUs (AMD EPYC).", "Together these used 33 vCPU-minutes."]}}